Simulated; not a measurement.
{"material": "amorphous Al₆₃Si₃₂Ti₅ oxide", "nominal_atomic_percent": {"Al": 23.46, "O": 62.76, "Si": 11.92, "Ti": 1.86}, "how_its_cells_were_made": "The learned potential PET-MAD-S 1.6 cooled 6 melts of about 102 atoms (starting temperature 3500 to 4200 K) at 78 to 93 K/ps, with its pressure corrected to DFT's, to 45% of their starting temperature, and then to 300 K in a few ps. VASP, in r²SCAN+rVV10 without spin, then relaxed each glass's atoms and volume at 0 K. Springs kept the hot anions from pairing. So fast a quench leaves more disorder than a real glass has, and the composition may really crystallise or unmix.", "cell": "Number 5 of 6. One cell's values scatter about the glass's.", "atoms_in_the_cell": {"Al": 24, "O": 64, "Si": 12, "Ti": 2}, "structure": {"method": "A learned potential's quench, last relaxed in r²SCAN+rVV10 by our DFT code.", "cubic_cell_side_angstrom": 10.677, "positions_angstrom": {"Al": [[9.62, 10.13, 7.78], [9.53, 7.25, 2.71], [6.55, 9.41, 6.77], [7.63, 1.03, 1.0], [1.22, 6.47, 4.28], [8.43, 2.31, 6.54], [2.14, 1.06, 1.82], [10.39, 10.31, 1.83], [0.71, 5.15, 8.85], [6.33, 7.42, 9.11], [8.93, 5.01, 4.92], [4.63, 1.84, 2.77], [3.44, 9.47, 5.95], [2.28, 1.67, 5.03], [6.66, 6.14, 6.08], [9.06, 2.17, 9.05], [8.61, 6.96, 7.79], [8.32, 4.95, 1.77], [4.32, 10.02, 8.59], [7.72, 9.22, 1.89], [1.39, 9.43, 10.1], [4.01, 7.1, 10.53], [3.39, 4.65, 5.39], [6.93, 10.45, 9.44]], "O": [[2.61, 8.0, 0.32], [6.98, 9.84, 5.14], [9.6, 8.28, 7.09], [7.17, 10.01, 0.48], [9.46, 1.01, 1.19], [9.86, 6.12, 8.89], [0.27, 5.12, 4.97], [0.61, 4.04, 7.5], [8.6, 1.21, 4.85], [5.75, 7.25, 0.27], [2.55, 0.24, 5.87], [7.76, 10.14, 7.87], [5.4, 6.57, 5.0], [0.46, 1.92, 5.26], [1.27, 10.34, 1.06], [4.51, 6.82, 8.86], [3.48, 5.54, 6.81], [7.29, 5.9, 8.78], [6.0, 4.01, 9.87], [6.76, 7.64, 7.18], [2.92, 1.51, 3.4], [6.72, 2.18, 6.25], [6.06, 4.6, 7.07], [8.44, 6.07, 6.24], [9.44, 3.53, 5.77], [10.66, 9.97, 9.14], [2.12, 3.45, 5.47], [0.27, 7.79, 10.61], [3.84, 0.79, 1.29], [0.69, 6.78, 2.59], [4.9, 10.05, 6.89], [4.64, 3.51, 5.1], [7.13, 4.48, 4.85], [7.22, 7.69, 2.48], [0.08, 0.12, 3.45], [5.25, 0.72, 9.44], [3.85, 2.79, 10.42], [3.14, 8.21, 7.15], [0.83, 5.13, 10.67], [0.98, 2.37, 1.65], [9.0, 3.4, 1.55], [3.76, 8.63, 4.44], [5.85, 1.36, 3.91], [9.43, 8.86, 1.81], [9.39, 8.04, 4.31], [7.66, 0.08, 2.75], [9.04, 6.35, 0.9], [7.83, 1.3, 9.9], [2.96, 6.02, 4.23], [10.27, 10.13, 5.89], [2.82, 10.04, 9.34], [3.45, 5.59, 0.57], [8.09, 3.41, 8.18], [10.31, 2.78, 10.04], [6.56, 5.22, 1.67], [8.3, 7.94, 9.48], [1.02, 7.81, 5.36], [1.95, 6.38, 8.69], [5.76, 9.08, 9.1], [4.44, 3.53, 2.26], [4.68, 7.03, 2.54], [6.01, 1.81, 1.12], [9.47, 1.32, 7.57], [8.92, 5.63, 3.27]], "Si": [[10.23, 2.5, 0.95], [9.52, 7.11, 10.19], [7.14, 0.47, 4.26], [10.19, 0.68, 4.81], [10.25, 8.46, 5.59], [6.1, 3.54, 5.7], [6.09, 6.77, 1.8], [3.22, 6.76, 7.79], [0.47, 3.71, 5.93], [6.82, 4.37, 8.57], [4.73, 1.48, 0.09], [4.23, 7.16, 4.1]], "Ti": [[1.5, 6.52, 0.81], [4.67, 4.17, 0.64]]}}, "density": {"method": "The volume that VASP's r²SCAN+rVV10 gave after the learned potential's quench.", "known_error": "It was 4% from the measured density (root mean square) in 45 oxide glasses and dense films.", "g_per_cm3": 2.87}, "thermal_conductivity": {"method": "Calculated by the harmonic theory of Allen and Feldman, in r²SCAN+rVV10 without spin, by our plane-wave PAW DFT code. That relaxed the cell's atoms again at its volume, to 0.003 eV/Å, and found its force constants by perturbation theory, at 500 eV and Γ. They were interpolated to 4×4×4 wavevectors, with the long-ranged forces of the Born charges. A mode's diffusivity sums its couplings to the others by the heat flux, and we gave that sum's delta function a Gaussian's standard deviation of 1.5 meV, which is four spacings of the lower half of the modes. The modes have Bose–Einstein statistics, and the structure is frozen at every temperature. Anharmonicity, the long free paths of sound waves, any electrons' heat and a film's interfaces are left out.", "known_error": "It usually reads low, and it failed its check on films. For about 55 bulk oxide glasses at room temperature, it gave a median 0.8 of the measured value, and 0.65 to 1.1 for eight in ten. About a quarter of those were measured as diffusivities, which we multiplied by our own heat capacities. For 19 oxide and nitride films the median was 0.8 too, but that range was 0.5 to 1.6, and it predicted the changes between one laboratory's films no better than assuming none. In–Zn and In–Ga–Zn oxides read 0.45 to 0.75, and no oxide of Hf or Zr could be checked. Other temperatures are nearly unchecked, and the cold values can be much lower still, as Si₃N₄'s was at 100 K.", "at_300_k_w_per_m_k": 1.13, "along_x_y_and_z_at_300_k_w_per_m_k": [1.15, 1.05, 1.2], "by_temperature_w_per_m_k": {"100 K": 0.472, "150 K": 0.714, "200 K": 0.895, "250 K": 1.03, "300 K": 1.13, "400 K": 1.26, "500 K": 1.34, "600 K": 1.39}}, "dielectric_response": {"method": "Perturbation theory in r²SCAN+rVV10 by our DFT code, on a shifted 2×2×2 mesh, with the ions' part from the harmonic modes at Γ. One soft mode can dominate that part in a cell.", "known_error": "These weren't themselves checked against measurements. In 356 oxide cells both constants were a median 2% above those of a method in VASP, whose static constant erred by about 25% against measured oxides. That one was 1.6 to 1.8 times too high for five of nine films with much La or Zr, and only 0.4 to 0.6 of the four highest measured constants, those of Nb₂O₅, SrTa₂O₆, LaLuO₃ and a bismuth borate.", "electronic_dielectric_constant": 2.68, "static_dielectric_constant": 7.67, "mean_born_charges_e": {"Al": 2.8, "O": -1.77, "Si": 3.22, "Ti": 3.87}}, "run_times": ["r²SCAN+rVV10 relaxation, perturbation theory with a field and Allen–Feldman sums in our DFT code (102 atoms): 446 s on 16 vCPUs (AMD EPYC)."]}